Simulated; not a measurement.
{"property": "binding energies and charge levels of a defect pair", "host": "monoclinic HfO₂", "formula": "HfO2", "space_group": "P2_1/c", "defect": "S on a site of O next to an interstitial Li", "symbol": "S_O–Li_i", "method": "The defects' values and the gaps are calculated by DFT, and not measured. The main ones are the hybrid HSE06's, with PBE0's and r²SCAN's beside them where those were obtained. The program is the DFT code, a plane-wave PAW code, at 420 eV, with one mean-value k-point in each supercell. In every functional the cell is held at r²SCAN's lattice, and the host's sites and the distances between them are r²SCAN's. At each charge r²SCAN relaxed many starts in the small cell (sites, bonds made or broken, spins and random moves), and the best of those in the main cell. HSE06 then relaxed the best few at the charges that might be stable, with further starts where a carrier might settle on one atom. PBE0, whose gap is wider, relaxed HSE06's lowest states again. Charged cells have Kumagai and Oba's correction (Phys. Rev. B 89, 195205), by our own code, with the static permittivity. Band edges are the perfect crystal's in the same functional, a hybrid's from a coarse mesh plus r²SCAN's change to a fine one, and they aren't shifted to the measured gap. As a check of the size, r²SCAN's lowest structures were relaxed again in the large cell. There is no spin–orbit coupling, dispersion term or vibrational energy. Each run's spin is collinear and fixed. Open shells with no net spin were tried only on dangling bonds in a covalent crystal, or where some moments had turned over by themselves. Holes on separate anions were mostly tried only with parallel spins, so their net spin is undecided.", "known_error": "Against 60 measured levels of pairs, most of them in Si and none a deep one in an oxide, this method's HSE06 missed by 0.09 eV on average and by at most 0.42, so close levels or spins may be in the wrong order, and 14 of the 60 came out metastable or at or beyond a band's edge. Against 18 measured binding energies HSE06 missed by 0.21 eV on average and by at most 0.74, nearly always binding too strongly. Other functionals' values weren't checked against measurements. Levels in wide-gap oxides and nitrides are probably less sure, since they move with the share of exact exchange. The large cell moved about 95% of r²SCAN's levels and bindings by 0.09 eV or less, though it tends to move a layered host's further. Searching 61 defects again, with three times the random moves, found a lower state in HSE06 for 5 of them, by 0.2 to 0.5 eV, and at 7 of 183 stable charges.", "definitions": "The two parts are nearest neighbours of their kinds of site, and an interstitial lies beside its partner or on an atom beside it. A binding energy is the separate parts' energy less the pair's, so it's positive where they attract. At a fixed charge the parts share it in the cheapest way that their counted states allow, which may leave a hole (h⁺) or an electron (e⁻) to the crystal. At a given Fermi level each has its own stable charge, and electrons come and go at that level. A neutral defect is the lowest of its neutral state and its charged ones with their carriers given to the crystal, at the band's edge or self-trapped. Each charge has the lowest sites, shape and spin that were found for it, so a level may join states on unlike sites. Levels are thermodynamic. Stable charges, structures and unlabelled values are HSE06's. A level at or just beyond an edge is of a localised state, and may lie inside the real gap, above all where HSE06's is too narrow. Another functional's values are for the same charges, from its own valence band, and may lie outside its own gap. They're left out where no such state was obtained in it, or its lowest isn't counted. A state isn't counted if a carrier has over 30% of its weight spread on the far half of the atoms, so shallow, hydrogen-like levels are missing, and such a donor or acceptor shows as charged across the gap. Nor is one in which the host breaks down at an extreme charge, by joining its anions with more holes than the parts bring or by further atoms leaving their sites, though most that have a milder charge's shape do count, as do most pairs with v_O at +2. Such states weren't searched in full. A state's energy is its cell's less the perfect cell's, with its electrons exchanged at the valence band's top and no reservoir for its atoms. Its nearest atoms are in Å from its middle. An atom's moment is the spin in its share of the cell, which can be a neighbour's dangling bond's. A small v is a vacancy.", "notes_with_values_in_HSE06_unless_they_name_another_method": ["Some of these results are doubtful; see the notes after them."], "band_gap_eV": {"HSE06": 5.69, "PBE0": 6.45, "r2SCAN": 4.59}, "binding_energies": {"at_fixed_charge": [{"reaction": "S_O(+6) + Li_i(+1) → S_O–Li_i(+7)", "doubt": "Undecided, since in HSE06 it would move by -0.8 eV with the rearranged states that aren't counted.", "binding_eV": {"HSE06": -1.19, "PBE0": -1.19}}, {"reaction": "S_O(+4) + Li_i(+1) → S_O–Li_i(+5)", "binding_eV": {"HSE06": -0.52, "PBE0": -0.52, "r2SCAN": -0.51, "r2SCAN_in_the_large_cell": -0.48}}, {"reaction": "S_O(+2) + Li_i(+1) → S_O–Li_i(+3)", "binding_eV": {"HSE06": -0.24, "PBE0": -0.24, "r2SCAN": -0.24, "r2SCAN_in_the_large_cell": -0.26}}, {"reaction": "S_O(0) + Li_i(+1) → S_O–Li_i(+1)", "binding_eV": {"HSE06": 0.09, "PBE0": 0.08, "r2SCAN": 0.08, "r2SCAN_in_the_large_cell": 0.1}}, {"reaction": "S_O(0) + Li_i(0) → S_O–Li_i(0)", "binding_eV": {"HSE06": 0.28, "PBE0": 0.27, "r2SCAN": 0.23, "r2SCAN_in_the_large_cell": 0.23}}, {"reaction": "S_O(0) + Li_i(-1) → S_O–Li_i(-1)", "binding_eV": {"HSE06": 0.43, "PBE0": 0.43, "r2SCAN": 0.39, "r2SCAN_in_the_large_cell": 0.39}}], "by_fermi_level_in_HSE06": [{"fermi_level": "the host's own trapped hole's", "reaction": "S_O(+8) + Li_i(+1) + 2 e⁻ → S_O–Li_i(+7)", "binding_eV": {"HSE06": -1.81}}, {"fermi_level": "mid-gap", "reaction": "S_O(0) + Li_i(+1) → S_O–Li_i(+1)", "binding_eV": {"HSE06": 0.09}}, {"fermi_level": "the conduction band's bottom", "reaction": "S_O(-1) + Li_i(-1) → S_O–Li_i(-1) + e⁻", "binding_eV": {"HSE06": 0.31}}], "between_neutral_defects_in_HSE06": {"binding_eV": {"HSE06": 0.28}, "with_their_carriers_in_the_crystal": []}}, "stable_charges_in_HSE06": [7, 5, 3, 1, 0, -1], "charge_transition_levels": [{"transition": "(+7/+5)", "above_valence_band_eV": {"HSE06": 0.68, "PBE0": 1.06}, "below_conduction_band_in_HSE06_eV": 5.0}, {"transition": "(+5/+3)", "above_valence_band_eV": {"HSE06": 1.32, "PBE0": 1.7, "r2SCAN": 0.53, "r2SCAN_in_the_large_cell": 0.58}, "below_conduction_band_in_HSE06_eV": 4.36}, {"transition": "(+3/+1)", "above_valence_band_eV": {"HSE06": 1.86, "PBE0": 2.24, "r2SCAN": 1.07, "r2SCAN_in_the_large_cell": 1.06}, "below_conduction_band_in_HSE06_eV": 3.83}, {"transition": "(+1/0)", "above_valence_band_eV": {"HSE06": 5.23, "PBE0": 5.65, "r2SCAN": 4.42, "r2SCAN_in_the_large_cell": 4.45}, "below_conduction_band_in_HSE06_eV": 0.45}, {"transition": "(0/-1)", "above_valence_band_eV": {"HSE06": 5.26, "PBE0": 5.66, "r2SCAN": 4.49, "r2SCAN_in_the_large_cell": 4.47}, "below_conduction_band_in_HSE06_eV": 0.42}], "levels_of_metastable_charges_between": [{"transition": "(+7/+6)", "above_valence_band_eV": {"HSE06": 1.16}, "below_conduction_band_in_HSE06_eV": 4.53}, {"transition": "(+6/+5)", "above_valence_band_eV": {"HSE06": 0.2, "r2SCAN": -0.4}, "below_conduction_band_in_HSE06_eV": 5.48}, {"transition": "(+5/+4)", "above_valence_band_eV": {"HSE06": 1.95, "r2SCAN": 0.98}, "below_conduction_band_in_HSE06_eV": 3.74}, {"transition": "(+4/+3)", "above_valence_band_eV": {"HSE06": 0.69, "r2SCAN": 0.09}, "below_conduction_band_in_HSE06_eV": 4.99}, {"transition": "(+3/+2)", "above_valence_band_eV": {"HSE06": 2.38, "r2SCAN": 1.46}, "below_conduction_band_in_HSE06_eV": 3.31}, {"transition": "(+2/+1)", "above_valence_band_eV": {"HSE06": 1.34, "r2SCAN": 0.67}, "below_conduction_band_in_HSE06_eV": 4.34}], "parts_alone": {"S_O": {"stable_charges_in_HSE06": [8, 6, 4, 2, 0, -1], "charge_transition_levels": [{"transition": "(+8/+6)", "above_valence_band_eV": {"HSE06": 0.42, "PBE0": 0.8, "r2SCAN": -0.34, "r2SCAN_in_the_large_cell": -0.28}, "below_conduction_band_in_HSE06_eV": 5.27}, {"transition": "(+6/+4)", "above_valence_band_eV": {"HSE06": 1.02, "PBE0": 1.39, "r2SCAN": 0.22, "r2SCAN_in_the_large_cell": 0.23}, "below_conduction_band_in_HSE06_eV": 4.67}, {"transition": "(+4/+2)", "above_valence_band_eV": {"HSE06": 1.46, "PBE0": 1.84, "r2SCAN": 0.67, "r2SCAN_in_the_large_cell": 0.69}, "below_conduction_band_in_HSE06_eV": 4.22}, {"transition": "(+2/0)", "above_valence_band_eV": {"HSE06": 2.02, "PBE0": 2.41, "r2SCAN": 1.23, "r2SCAN_in_the_large_cell": 1.24}, "below_conduction_band_in_HSE06_eV": 3.66}, {"transition": "(0/-1)", "above_valence_band_eV": {"HSE06": 5.57, "PBE0": 5.98, "r2SCAN": 4.71}, "below_conduction_band_in_HSE06_eV": 0.12}], "levels_of_metastable_charges_between": [{"transition": "(+8/+7)", "above_valence_band_eV": {"HSE06": 1.33, "r2SCAN": 0.43}, "below_conduction_band_in_HSE06_eV": 4.35}, {"transition": "(+6/+5)", "above_valence_band_eV": {"HSE06": 1.72, "r2SCAN": 0.73}, "below_conduction_band_in_HSE06_eV": 3.97}, {"transition": "(+5/+4)", "above_valence_band_eV": {"HSE06": 0.32, "r2SCAN": -0.29}, "below_conduction_band_in_HSE06_eV": 5.37}, {"transition": "(+4/+3)", "above_valence_band_eV": {"HSE06": 2.04, "PBE0": 2.42, "r2SCAN": 1.09, "r2SCAN_in_the_large_cell": 1.15}, "below_conduction_band_in_HSE06_eV": 3.64}, {"transition": "(+3/+2)", "above_valence_band_eV": {"HSE06": 0.88, "PBE0": 1.25, "r2SCAN": 0.25, "r2SCAN_in_the_large_cell": 0.24}, "below_conduction_band_in_HSE06_eV": 4.8}, {"transition": "(+2/+1)", "above_valence_band_eV": {"HSE06": 2.51, "PBE0": 2.9, "r2SCAN": 1.58, "r2SCAN_in_the_large_cell": 1.61}, "below_conduction_band_in_HSE06_eV": 3.18}, {"transition": "(+1/0)", "above_valence_band_eV": {"HSE06": 1.54, "PBE0": 1.92, "r2SCAN": 0.88, "r2SCAN_in_the_large_cell": 0.87}, "below_conduction_band_in_HSE06_eV": 4.15}]}, "Li_i": {"stable_charges_in_HSE06": [1, -1], "charge_transition_levels": [{"transition": "(+1/-1)", "above_valence_band_eV": {"HSE06": 5.42, "PBE0": 5.82, "r2SCAN": 4.61, "r2SCAN_in_the_large_cell": 4.6}, "below_conduction_band_in_HSE06_eV": 0.27}], "levels_of_metastable_charges_between": [{"transition": "(+1/0)", "above_valence_band_eV": {"HSE06": 5.43, "PBE0": 5.83, "r2SCAN": 4.58, "r2SCAN_in_the_large_cell": 4.58}, "below_conduction_band_in_HSE06_eV": 0.26}, {"transition": "(0/-1)", "above_valence_band_eV": {"HSE06": 5.41, "PBE0": 5.81, "r2SCAN": 4.65, "r2SCAN_in_the_large_cell": 4.63}, "below_conduction_band_in_HSE06_eV": 0.28}]}}, "states": [{"method": "HSE06", "charge": 7, "stable_for_fermi_levels_eV": [0.0, 0.68], "net_spin_μB": 0, "structure": "One Li lies between the sites, with 5 O at 1.83 to 2.28 Å and 3 Hf at 2.45 to 2.78 Å. One S lies between the sites, with 3 O at 1.52 to 1.56 Å and 3 Hf at 2.63 to 2.83 Å. A 3-fold site of O is empty, 3.39 Å from the Li and 4.52 Å from the S. Those two atoms are 3.77 Å apart.", "energy_eV": {"HSE06": -549.026}, "of_which_Kumagai_Oba_correction_eV": 4.907, "nearest_atoms": ["Li 0.10 -1.72 -0.68", "S -0.20 0.26 2.51", "O -0.90 1.39 3.24", "O -1.23 -0.85 2.37", "O 0.66 -0.41 3.64", "O -0.85 -0.22 -0.27", "O -0.38 -2.80 0.78", "O 1.81 -0.75 -1.15", "O 0.08 -3.54 -1.73", "O 2.11 1.91 -1.04", "Hf 1.41 3.14 -2.63", "O -0.43 -1.02 -2.79", "Hf -1.84 0.29 -2.12", "Hf 0.92 0.78 0.20", "O 1.53 -0.83 1.41", "Hf 1.39 -2.22 -2.70", "O 0.44 2.14 -4.20", "Hf -2.24 -1.84 0.50", "O -0.46 3.89 -2.68", "O -0.28 2.36 0.69", "O 2.45 -3.25 -0.96", "Hf 0.54 -2.46 2.59", "O 2.00 1.83 1.71", "Hf -2.93 0.45 3.25", "O 1.34 1.98 4.30", "O -1.80 -0.22 4.91"], "next_state_found": {"method": "HSE06", "higher_by_eV": {"HSE06": 0.24}, "net_spin_μB": 0, "structure": "One S lies between the sites, with 3 O at 1.52 to 1.56 Å and 5 Hf at 2.56 to 3.22 Å. One Li lies between the sites, with 4 O at 1.75 to 2.13 Å and 5 Hf at 2.65 to 2.80 Å. A 3-fold site of O is empty, 2.21 Å from the S and 2.81 Å from the Li. Those two atoms are 4.53 Å apart. Of the host's other atoms, these have drawn apart: O–Hf from 2.16 to 3.02 Å."}}, {"method": "HSE06", "charge": 6, "stable_for_fermi_levels_eV": null, "net_spin_μB": 1, "structure": "One S lies between the sites, with 3 O at 1.57 to 1.81 Å and 4 Hf at 2.53 to 3.14 Å. One Li lies between the sites, with 4 O at 1.77 to 2.05 Å and 4 Hf at 2.57 to 2.76 Å. A 3-fold site of O is empty, 1.93 Å from the S and 2.48 Å from the Li. Those two atoms are 3.87 Å apart. Its largest moments, in μB, are 0.49 on S, 0.14 on O and 0.11 on O.", "energy_eV": {"HSE06": -547.865}, "of_which_Kumagai_Oba_correction_eV": 3.805}, {"method": "HSE06", "charge": 5, "stable_for_fermi_levels_eV": [0.68, 1.32], "net_spin_μB": 0, "structure": "One S lies between the sites, with 2 O at 1.61 to 1.66 Å and 3 Hf at 2.51 to 2.92 Å. One Li lies between the sites, with 4 O at 1.77 to 2.03 Å and 4 Hf at 2.57 to 2.78 Å. A 3-fold site of O is empty, 1.95 Å from the S and 2.46 Å from the Li. Those two atoms are 3.70 Å apart.", "energy_eV": {"HSE06": -547.662}, "of_which_Kumagai_Oba_correction_eV": 2.802, "nearest_atoms": ["S 0.15 -1.41 -1.10", "Li 0.27 1.03 1.68", "O 0.28 -2.72 -2.02", "O 0.05 -2.26 0.32", "O -0.83 -0.35 1.76", "O -0.33 2.08 3.02", "O 1.83 0.03 0.99", "O 0.10 2.65 0.48", "O 0.05 -0.44 -3.09", "Hf -1.23 1.14 -2.59", "O -2.57 -0.04 -1.41", "Hf -1.96 -1.24 0.26", "Hf 1.64 1.60 -0.42", "O 0.55 2.05 -2.09", "O 1.51 -0.08 3.63", "Hf 1.92 -1.44 -3.03", "Hf -2.15 1.03 2.80", "Hf 0.87 3.62 2.30", "O 2.51 2.54 1.30", "Hf 0.92 -1.59 2.34", "O -2.35 -2.65 -1.24", "O 2.54 0.03 -1.59", "O -2.20 2.55 -1.30", "O 2.79 -2.60 -1.35", "Hf 1.41 -3.92 -0.28"], "next_state_found": {"method": "HSE06", "higher_by_eV": {"HSE06": 0.02}, "net_spin_μB": 0, "structure": "One S lies between the sites, with 3 O at 1.62 to 2.03 Å and 4 Hf at 2.54 to 3.11 Å. One Li lies between the sites, with 4 O at 1.76 to 2.06 Å and 4 Hf at 2.58 to 2.76 Å. A 3-fold site of O is empty, 1.93 Å from the S and 2.50 Å from the Li. Those two atoms are 3.87 Å apart."}}, {"method": "HSE06", "charge": 4, "stable_for_fermi_levels_eV": null, "net_spin_μB": 1, "structure": "One S lies between the sites, with 1 O at 1.63 Å and 3 Hf at 2.47 to 2.92 Å. One Li lies between the sites, with 4 O at 1.80 to 2.19 Å and 3 Hf at 2.55 to 2.68 Å. A 3-fold site of O is empty, 1.58 Å from the S and 2.46 Å from the Li. Those two atoms are 3.95 Å apart. Its largest moments, in μB, are 0.55 on S, 0.15 on O and 0.10 on O.", "energy_eV": {"HSE06": -545.713}, "of_which_Kumagai_Oba_correction_eV": 1.851}, {"method": "HSE06", "charge": 3, "stable_for_fermi_levels_eV": [1.32, 1.86], "net_spin_μB": 0, "structure": "One S lies between the sites, with 1 O at 1.69 Å and 3 Hf at 2.50 to 2.62 Å. One Li lies between the sites, with 5 O at 1.79 to 2.29 Å and 3 Hf at 2.42 to 2.78 Å. A 3-fold site of O is empty, 1.34 Å from the S and 3.95 Å from the Li. Those two atoms are 4.01 Å apart.", "energy_eV": {"HSE06": -545.018}, "of_which_Kumagai_Oba_correction_eV": 1.105, "nearest_atoms": ["S -0.44 0.99 1.03", "Li 0.69 -2.39 -0.79", "O -0.55 2.16 2.24", "O -0.26 -3.79 -0.21", "O 0.39 -1.36 0.66", "O 2.48 -3.26 -1.15", "O 0.22 -2.83 -2.75", "Hf -1.03 0.67 -2.22", "O 0.74 -0.29 -1.71", "Hf -1.58 3.15 0.47", "Hf 1.76 0.28 0.05", "O -2.38 1.91 -1.13", "Hf 2.04 -1.78 -2.71", "Hf -1.53 -2.29 0.55", "Hf -1.94 0.65 3.14", "O 0.17 2.23 -2.76", "O 0.30 3.93 0.70", "O -0.18 -0.39 3.39", "O -3.02 1.84 1.51", "Hf 1.49 -4.92 0.06", "O 2.21 1.81 1.45", "O -2.01 -0.76 -0.88", "O 2.14 -3.42 1.45", "O -2.60 -0.80 1.72", "O 3.15 -0.84 -1.01", "Hf -0.96 -4.41 -2.13"], "next_state_found": {"method": "HSE06", "higher_by_eV": {"HSE06": 0.03}, "net_spin_μB": 0, "structure": "One Li lies between the sites, with 4 O at 1.79 to 2.14 Å and 4 Hf at 2.57 to 2.84 Å. One S lies between the sites, with 1 O at 1.69 Å and 3 Hf at 2.49 to 2.60 Å. A 3-fold site of O is empty, 3.17 Å from the Li and 1.33 Å from the S. Those two atoms are 4.33 Å apart."}}, {"method": "HSE06", "charge": 2, "stable_for_fermi_levels_eV": null, "net_spin_μB": 1, "structure": "One S lies between the sites, with 8 O at 2.36 to 3.01 Å and 4 Hf at 2.44 to 2.88 Å. One Li lies between the sites, with 5 O at 1.79 to 2.29 Å and 3 Hf at 2.42 to 2.77 Å. A 3-fold site of O is empty, 1.01 Å from the S and 3.99 Å from the Li. Those two atoms are 3.87 Å apart. Its largest moments, in μB, are 0.54 on S and 0.27 on O.", "energy_eV": {"HSE06": -542.64}, "of_which_Kumagai_Oba_correction_eV": 0.559}, {"method": "HSE06", "charge": 1, "stable_for_fermi_levels_eV": [1.86, 5.23], "net_spin_μB": 0, "structure": "One S lies 0.54 Å from a 3-fold site of O, with 3 Hf at 2.37 to 2.49 Å, 8 O at 2.65 to 3.06 Å and 1 Li at 2.69 Å. One Li lies between the sites, with 4 O at 1.80 to 2.15 Å, 3 Hf at 2.49 to 2.82 Å and 1 S at 2.69 Å. Those two atoms are 2.69 Å apart.", "energy_eV": {"HSE06": -541.297}, "of_which_Kumagai_Oba_correction_eV": 0.194, "nearest_atoms": ["S -0.10 -1.12 0.74", "Li 0.10 1.12 -0.74", "O 1.08 2.53 -1.29", "O 0.53 0.03 -2.18", "O -1.67 2.12 -0.34", "O 0.58 1.71 1.27", "Hf -1.34 0.83 1.28", "Hf 2.08 -2.06 0.60", "Hf -0.64 -1.61 -1.64", "Hf 2.38 1.06 -2.07", "O -2.25 -0.37 -0.62", "O 0.83 -3.64 1.23", "O -0.50 0.23 3.15", "O -1.27 2.17 -2.96", "O 1.16 -2.58 -1.33", "Hf -0.64 3.71 -1.59", "O -1.73 -3.13 -0.45", "O 2.53 -0.51 2.01"], "next_state_found": {"method": "HSE06", "higher_by_eV": {"HSE06": 0.03}, "net_spin_μB": 0, "structure": "One Li lies between the sites, with 5 O at 1.79 to 2.27 Å and 3 Hf at 2.41 to 2.77 Å. One S lies 0.70 Å from a 3-fold site of O, with 4 Hf at 2.37 to 3.06 Å and 8 O at 2.67 to 3.02 Å. Those two atoms are 3.83 Å apart."}}, {"method": "HSE06", "charge": 0, "stable_for_fermi_levels_eV": [5.23, 5.26], "net_spin_μB": 1, "structure": "One Li lies between the sites, with 3 O at 1.81 to 2.01 Å, 1 S at 2.20 Å and 4 Hf at 2.58 to 2.84 Å. One S lies 0.70 Å from a 3-fold site of O, with 1 Li at 2.20 Å, 3 Hf at 2.40 to 2.53 Å and 8 O at 2.66 to 3.01 Å. Those two atoms are 2.20 Å apart. Its largest moments, in μB, are 0.35 on Hf.", "energy_eV": {"HSE06": -536.062}, "of_which_Kumagai_Oba_correction_eV": 0, "nearest_atoms": ["Li 0.77 0.76 -0.20", "S -0.77 -0.76 0.20", "O -0.02 2.17 0.63", "O 2.22 0.11 -1.25", "O 1.86 0.03 1.33", "Hf -1.93 1.32 0.48", "Hf 1.43 -1.73 -0.08", "Hf -1.27 -1.08 -2.27", "O 0.14 -3.23 0.62", "O -2.85 0.13 -1.26", "O -1.14 0.74 2.49", "Hf 3.46 1.15 0.40", "O -2.40 -2.65 -1.08", "Hf 1.65 1.58 -2.73", "O -0.10 0.47 -2.87", "O 2.76 2.60 -1.04", "O 0.50 -2.14 -1.95", "O 0.44 3.04 -1.93", "Hf 0.71 1.58 2.60", "O -3.39 0.07 1.39"], "next_state_found": {"method": "HSE06", "higher_by_eV": {"HSE06": 0.03}, "net_spin_μB": 1, "structure": "One S lies 0.52 Å from a 3-fold site of O, with 3 Hf at 2.38 to 2.49 Å, 7 O at 2.65 to 2.98 Å and 1 Li at 2.68 Å. One Li lies between the sites, with 4 O at 1.82 to 2.11 Å, 3 Hf at 2.49 to 2.81 Å and 1 S at 2.68 Å. Those two atoms are 2.68 Å apart. Its largest moments, in μB, are 0.28 on Hf and 0.24 on Hf."}}, {"method": "HSE06", "charge": -1, "stable_for_fermi_levels_eV": [5.26, 5.69], "net_spin_μB": 0, "structure": "One Li lies between the sites, with 4 O at 1.82 to 2.08 Å, 1 S at 2.37 Å and 5 Hf at 2.54 to 2.78 Å. One S lies 0.69 Å from a 3-fold site of O, with 1 Li at 2.37 Å, 3 Hf at 2.38 to 2.52 Å and 8 O at 2.68 to 3.02 Å. Those two atoms are 2.37 Å apart.", "energy_eV": {"HSE06": -530.8}, "of_which_Kumagai_Oba_correction_eV": -0.024, "nearest_atoms": ["Li 0.53 -0.01 1.06", "S -0.53 0.01 -1.06", "O -0.30 -1.30 2.04", "O -0.80 1.43 1.24", "O 2.11 0.88 0.10", "O 1.54 0.86 2.66", "Hf -1.60 2.11 -0.77", "Hf 1.72 -0.83 -1.21", "Hf -1.01 -0.32 -3.51", "Hf 0.99 2.47 1.34", "Hf -2.00 -0.21 1.77", "O -2.60 0.92 -2.51", "O 0.49 -2.48 -0.76", "Hf 3.16 -0.30 1.70", "Hf 1.07 -2.73 1.20", "O -2.16 -1.87 -2.33", "O 0.76 -1.31 -3.21", "Hf 0.52 -0.67 3.93", "O -3.12 0.87 0.16"], "next_state_found": {"method": "HSE06", "higher_by_eV": {"HSE06": 0.06}, "net_spin_μB": 0, "structure": "One S lies 0.58 Å from a 3-fold site of O, with 3 Hf at 2.35 to 2.50 Å and 7 O at 2.60 to 3.03 Å. One Li lies between the sites, with 4 O at 1.74 to 2.01 Å and 5 Hf at 2.49 to 2.72 Å. Those two atoms are 3.99 Å apart."}}, {"method": "HSE06", "charge": -2, "stable_for_fermi_levels_eV": null, "net_spin_μB": 1, "structure": "One S lies 0.66 Å from a 3-fold site of O, with 1 Li at 2.36 Å, 3 Hf at 2.38 to 2.50 Å and 8 O at 2.69 to 3.06 Å. One Li lies between the sites, with 4 O at 1.83 to 2.10 Å, 1 S at 2.36 Å and 5 Hf at 2.53 to 2.80 Å. Those two atoms are 2.36 Å apart. Its largest moments, in μB, are 0.29 on Hf and 0.11 on Hf.", "energy_eV": {"HSE06": -524.969}, "of_which_Kumagai_Oba_correction_eV": 0.111}, {"method": "HSE06", "charge": -3, "stable_for_fermi_levels_eV": null, "net_spin_μB": 0, "structure": "One S lies 0.88 Å from a 3-fold site of O, with 4 Hf at 2.37 to 2.84 Å, 1 Li at 2.38 Å and 6 O at 2.61 to 3.02 Å. One Li lies between the sites, with 4 O at 1.95 to 2.39 Å, 1 S at 2.38 Å and 3 Hf at 2.52 to 2.85 Å. Those two atoms are 2.38 Å apart.", "energy_eV": {"HSE06": -519.211}, "of_which_Kumagai_Oba_correction_eV": 0.303}, {"method": "HSE06", "charge": -4, "stable_for_fermi_levels_eV": null, "net_spin_μB": 1, "structure": "One S lies 0.60 Å from a 3-fold site of O, with 1 Li at 2.38 Å, 3 Hf at 2.40 to 2.48 Å and 7 O at 2.68 to 3.08 Å. One Li lies between the sites, with 4 O at 1.83 to 2.09 Å, 1 S at 2.38 Å and 5 Hf at 2.53 to 2.83 Å. Those two atoms are 2.38 Å apart. Of the host's other atoms, these have drawn together: Hf–Hf from 3.56 to 2.98 Å. Its largest moments, in μB, are 0.26 on Hf and 0.22 on Hf.", "energy_eV": {"HSE06": -513.039}, "of_which_Kumagai_Oba_correction_eV": 0.863}, {"method": "HSE06", "charge": -5, "stable_for_fermi_levels_eV": null, "net_spin_μB": 0, "structure": "One S lies 0.89 Å from a 3-fold site of O, with 4 Hf at 2.37 to 2.88 Å, 1 Li at 2.60 Å and 7 O at 2.63 to 2.97 Å. One Li lies between the sites, with 4 O at 1.94 to 2.10 Å, 3 Hf at 2.52 to 2.72 Å and 1 S at 2.60 Å. Those two atoms are 2.60 Å apart.", "energy_eV": {"HSE06": -506.831}, "of_which_Kumagai_Oba_correction_eV": 1.28}], "search": {"charges_tried": [-5, -4, -3, -2, -1, 0, 1, 2, 3, 4, 5, 6, 7, 8], "r2SCAN_relaxations_in_the_small_cell": 944, "r2SCAN_relaxations_in_the_main_cell": 116, "HSE06_relaxations": 72}, "host_crystal": {"lattice": "relaxed in r²SCAN", "primitive_cell_Å": ["5.1140 0.0000 -0.0063", "0.0000 5.1815 0.0000", "-0.8642 0.0000 5.2243"], "atoms_Å": ["Hf 0.8923 0.2168 1.5230", "Hf 3.3574 4.9648 3.6950", "Hf 3.7896 2.8075 1.0828", "Hf 0.4602 2.3740 4.1351", "O -0.1845 3.8465 2.7241", "O 4.4343 1.3350 2.4938", "O 4.0022 1.2557 5.1060", "O 0.2476 3.9258 0.1120", "O 1.6318 0.8613 3.4243", "O 2.6180 4.3202 1.7937", "O 2.1859 3.4521 4.4058", "O 2.0639 1.7294 0.8121"], "static_permittivity_in_r2SCAN_xx_yy_zz": [19.8, 18.3, 15.0], "supercells": {"small": {"atoms": 96, "nearest_image_Å": 10.6}, "main": {"atoms": 144, "nearest_image_Å": 12.4, "matrix": [[-1, 2, -1], [1, 2, 1], [2, -1, -1]], "k_point": [0.23, -0.23, -0.208]}, "large": {"atoms": 288, "nearest_image_Å": 15.9}}}, "notes_on_the_results": {"notes_with_values_in_HSE06_unless_they_name_another_method": ["S_O–Li_i(+7) has a charge correction of 4.9 eV, so its energy is less sure.", "S_O–Li_i(+7) fits a point charge poorly, so its correction may be off by 0.4 eV, by a rough estimate.", "S_O–Li_i(+5) has a charge correction of 2.8 eV, so its energy is less sure.", "S_O–Li_i(+5) fits a point charge poorly, so its correction may be off by 0.2 eV, by a rough estimate.", "S_O–Li_i(0) has more electrons than such parts usually hold, near the conduction band, so some may be the host's own.", "S_O–Li_i(-1) has more electrons than such parts usually hold, near the conduction band, so some may be the host's own.", "S_O–Li_i(+7) has a state in which atoms of the host have joined or left their sites, which isn't counted, whether the host or a guest holds the further holes. It would lie under the less positive charges for a Fermi level below 1.01 eV. The state that is given lies 0.66 eV above it.", "S_O(+8) moves, in r²SCAN, by -0.21 eV in the large cell, so its energy isn't converged with the size.", "S_O(+8) has a charge correction of 6.5 eV, so its energy is less sure.", "S_O(+8) fits a point charge poorly, so its correction may be off by 0.3 eV, by a rough estimate.", "S_O(+6) has more of the host's atoms off their sites than at 0, so its further carriers may be held by the rearranged host as much as by the defect.", "S_O(+6) has a charge correction of 3.7 eV, so its energy is less sure.", "S_O(+6) fits a point charge poorly, so its correction may be off by 0.2 eV, by a rough estimate.", "S_O(+6) has a state in which atoms of the host have joined or left their sites, which isn't counted, whether the host or a guest holds the further holes. It would lie under the less positive charges for a Fermi level below 1.60 eV. The state that is given lies 1.44 eV above it.", "Li_i(-1) has more electrons than such parts usually hold, near the conduction band, so some may be the host's own.", "The search of S_O–Li_i went no further than +8, its own limit, though its parts alone reach +9 in all, so near the valence band a level may be missing and the binding too weak.", "In HSE06 the host traps a hole by itself, 0.10 eV from the band's edge, so a further one that a defect holds no more than 0.05 eV deeper isn't counted."]}, "run_times": ["search of many r²SCAN relaxations, four at a time, in the small cell, 17 runs (96 to 97 atoms): 2,361 to 5,122 s each on 16 vCPUs (AMD EPYC).", "r²SCAN relaxation, in the main cell, 117 runs: 79 to 1,151 s each on 8 vCPUs (AMD EPYC, Intel Xeon).", "HSE06 band edges, in the primitive cell (12 atoms): 17 s on 32 vCPUs (AMD EPYC).", "r²SCAN band edges, in the primitive cell, 2 runs (12 atoms): 8 to 42 s each on 32 vCPUs (AMD EPYC).", "HSE06 relaxation, in the main cell, 73 runs: 7 to 39 s each on one H100.", "r²SCAN relaxation, in the large cell: 94 s on 32 vCPUs (AMD EPYC).", "r²SCAN relaxation, in the large cell, 8 runs: 8 to 16 s each on one H100.", "PBE0 relaxation, in the main cell, 9 runs: 7 to 22 s each on one H100.", "PBE0 band edges, in the primitive cell (12 atoms): 15 s on 32 vCPUs (AMD EPYC)."]}